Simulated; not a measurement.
{"film": "amorphous InGaZnO₄ (cooled at 270 K/ps)", "defect": "an oxygen vacancy", "method": "Plane-wave PAW DFT in VASP 6.6.1, with the potentials In_d, Ga_d_GW, Zn, O and H, at 450 eV, in a periodic amorphous cell of about 72 metal atoms, made self-consistent at the one k-point (¼, ¼, ¼). Each run begins with a rough one in PBEsol, which in a charged cell gives a BRMIX warning, as it starts from neutral atoms. Every run is a single point at a structure that r²SCAN relaxed in our DFT code, in a cell that a learned potential had quenched. A defect's structure is a minimum from a search about one site. It needn't be the lowest there, nor its charge the stable one. The cell has one defect for about 100 O, and a uniform background cancels any charge. Its O are matched to the perfect film's by the least movement, which also names any vacant site, and a distance from the defect is from the nearest of that site and its H. The O K edge is the absorption of X-rays by one O's 1s electron, in the dipole approximation, as the mean of three polarisations. The cell is made self-consistent, without spin, with a whole 1s electron or half of one taken from that O and from the cell, in the meta-GGA r²SCAN or LAK. With that density held, the empty levels are found at four special k-points. A line's energy is its level, plus the cost in total energy of the whole hole in the same functional, plus one constant for each method, which puts crystalline ZnO's highest peak at 537.6 eV, the median of seven published spectra, which span 1.1 eV. Lines are Gaussians, 1 eV wide at half height, and there are no vibrations or excitations of a second electron. Everything is for 528 to 548 eV. The edge is where the cross-section first reaches 0.25 Mb, the mean energy is weighted by it, and a peak is a maximum that stands out by 3% of the highest. An initial-state shift is the depth of r²SCAN's 1s level with no hole, less the mean in the perfect cell. For that, the levels of the half of the atoms that lie furthest from the defect are aligned with the perfect cell's. The O is the hydroxyl's, or at a vacancy the one within 4 Å whose level the vacancy changes most, up or down. It's compared with the O at the same site of the perfect film. A film's spectrum would be the mean over all its O. The initial-state shifts aren't corrected for the charged defect's periodic images or background. In, Ga and Zn count as bonded to O within 2.65, 2.35 and 2.5 Å, and to H within 2.45, 2.2 and 2.25, and H to O within 1.3.", "film's_making": "The film is modelled by 8 cubic, periodic and stoichiometric cells of 168 atoms, with no surface and no hydrogen of their own. A learned potential cooled each from a melt, at 270 K/ps from 1,900 to 700 K, at no pressure. r²SCAN relaxed the cells to zero pressure, though a cube keeps a shear stress of about 1 GPa, and aged them: it put a vacancy (neutral, and +2) or a proton at each O, or a hydride beside each metal atom, relaxed, undid that and relaxed again, and kept any form that was over 0.04 eV lower with no O–O or metal–metal bond. A wider search can still find lower ones. A sputtered or ALD film isn't made so, and its structure may differ.", "known_errors": "At three sites in r²SCAN with a whole hole, a 3×3×3 mesh in place of the four k-points changed the cross-section by 1% on average, and moved the edge and peaks by at most 0.1 eV, though a faint peak can come or go. No larger cell was tried, and no second code has repeated a spectrum.", "lab_check": "Six measured peaks of crystalline β-Ga₂O₃, In₂O₃ and Mg(OH)₂ were compared with our nearest ones. On the scale that we had fixed beforehand, from the highest peaks of ZnO and MgO, r²SCAN's with a whole hole were 1.0 eV off on average, or 30% of the peaks' spacing, which misses our bar of 15%. That matched different peaks of MgO, so after seeing the spectra we set the scale here on ZnO alone. On it the miss is 0.5 eV (15%) with a whole hole in either functional, which is no fresh test. Half a hole does as well on the oxides, but gives no separate first peak in the hydroxide. The heights weren't checked, and we found no measured spectrum of a film like these or of a defect.", "series": "O K edges: oxygen vacancies in amorphous InGaZnO₄ (cooled at 270 K/ps)", "cell": {"name": "cell 8, site 81", "atoms_with_no_defect": "In24 Ga24 Zn24 O96", "side_Å": 12.96, "film's_density_g/cm³": 5.75}, "charge": "+2", "metals_about_the_vacant_site_in_the_perfect_film": "In3Ga", "atoms_within_4_Å_of_the_defect_or_described_below,_by_their_numbers_in_this_cell,_xyz_in_Å": "the vacant site: 0.00 0.00 0.00; In 1: -1.02 1.27 1.21; O 127: -1.82 0.65 -0.71; In 11: -1.33 -1.34 -1.20; O 81: -0.23 -0.53 2.18; O 117: 0.24 -2.44 -0.35; O 93: 0.29 -0.57 -2.62; O 132: 2.28 1.35 -0.58; Ga 33: 1.56 0.73 -2.18; In 13: 0.78 -2.16 1.59; O 103: 0.34 2.94 1.16; O 105: 0.45 2.23 -2.33; O 112: 2.91 -1.05 1.48; O 91: -2.77 -2.09 0.16; In 5: 1.20 3.26 -0.69; O 158: 2.76 -1.74 -1.47; O 148: -2.74 0.70 2.38; Ga 27: 1.48 -3.08 -1.55", "about_this_form": ["This form is a minimum in r²SCAN, but not in HSE06. Relaxing it in HSE06 in our DFT code led to another structure, with a move of 0.5 Å. All values here, HSE06's included, are at r²SCAN's structure.", "The film doesn't go back once this defect is undone, so its changes include a lasting rearrangement."], "O": "atom 127", "is": "the most changed O within 4 Å", "neighbours_(and_how_many_O_each_metal_has)": "Ga at 2.01 Å (5 O), In at 2.11 Å (5 O), In at 2.17 Å (6 O)", "from_the_defect_Å": 2.05, "in_the_perfect_film": "Ga at 1.92 Å (5 O), Zn at 1.98 Å (5 O), In at 2.08 Å (6 O)", "moved_from_there_Å": 1.63, "initial-state_shift_in_r²SCAN_eV": -0.02, "of_which_the_change_from_the_perfect_film_eV": 0.73, "absorption_in_the_perfect_film": {"cross-section_in_Mb_at_every_0.5_eV_from_528_eV": {"r²SCAN, whole hole": "0.00 0.00 0.00 0.00 0.01 0.04 0.08 0.18 0.36 0.60 0.83 0.83 0.77 0.72 0.67 0.65 0.71 0.76 0.81 0.83 0.74 0.77 0.82 0.71 0.60 0.60 0.62 0.57 0.48 0.41 0.35 0.30 0.28 0.25 0.23 0.25 0.31 0.33 0.34 0.35 0.36", "r²SCAN, half a hole": "0.00 0.00 0.00 0.01 0.03 0.07 0.13 0.21 0.34 0.56 0.75 0.83 0.83 0.74 0.67 0.73 0.78 0.82 0.91 0.91 0.89 0.97 0.97 0.84 0.75 0.81 0.85 0.80 0.68 0.55 0.45 0.40 0.34 0.29 0.28 0.33 0.36 0.37 0.38 0.41 0.40", "LAK, whole hole": "0.00 0.00 0.00 0.00 0.02 0.04 0.09 0.20 0.38 0.62 0.81 0.78 0.72 0.70 0.66 0.63 0.69 0.74 0.80 0.81 0.72 0.73 0.77 0.67 0.57 0.57 0.60 0.56 0.48 0.41 0.34 0.30 0.28 0.25 0.23 0.25 0.30 0.32 0.33 0.34 0.35"}, "peaks_in_eV_(and_Mb)": {"r²SCAN, whole hole": "533.2 (0.86), 537.3 (0.84), 538.9 (0.82), 540.9 (0.62)", "r²SCAN, half a hole": "533.7 (0.84), 537.2 (0.92), 538.7 (0.99), 541.0 (0.85)", "LAK, whole hole": "533.1 (0.82), 537.3 (0.83), 538.9 (0.77), 541.0 (0.60)"}, "edge_eV": {"r²SCAN, whole hole": 531.73, "r²SCAN, half a hole": 531.68, "LAK, whole hole": 531.66}, "mean_energy_eV": {"r²SCAN, whole hole": 538.44, "r²SCAN, half a hole": 538.73, "LAK, whole hole": 538.41}}, "absorption_with_the_defect": {"cross-section_in_Mb_at_every_0.5_eV_from_528_eV": {"r²SCAN, whole hole": "0.00 0.00 0.00 0.00 0.03 0.10 0.23 0.54 0.83 0.94 0.96 0.91 0.75 0.63 0.60 0.59 0.60 0.58 0.55 0.50 0.46 0.46 0.47 0.49 0.51 0.53 0.56 0.61 0.56 0.46 0.40 0.38 0.39 0.41 0.40 0.36 0.37 0.39 0.37 0.38 0.38", "r²SCAN, half a hole": "0.00 0.00 0.00 0.02 0.06 0.14 0.30 0.53 0.78 0.97 1.02 0.94 0.85 0.86 0.85 0.82 0.76 0.70 0.66 0.61 0.57 0.55 0.56 0.58 0.60 0.64 0.71 0.71 0.60 0.51 0.48 0.48 0.51 0.49 0.43 0.42 0.45 0.44 0.44 0.44 0.42", "LAK, whole hole": "0.00 0.00 0.00 0.01 0.05 0.12 0.27 0.60 0.84 0.91 0.91 0.85 0.71 0.63 0.61 0.60 0.59 0.57 0.54 0.49 0.44 0.44 0.45 0.46 0.48 0.50 0.54 0.59 0.56 0.46 0.40 0.38 0.38 0.40 0.40 0.36 0.37 0.38 0.36 0.37 0.37"}, "peaks_in_eV_(and_Mb)": {"r²SCAN, whole hole": "532.9 (0.96), 541.5 (0.61)", "r²SCAN, half a hole": "532.9 (1.02), 541.2 (0.72), 544.2 (0.51)", "LAK, whole hole": "532.7 (0.92), 541.6 (0.60), 544.7 (0.40)"}, "edge_eV": {"r²SCAN, whole hole": 531.04, "r²SCAN, half a hole": 530.88, "LAK, whole hole": 530.95}, "mean_energy_eV": {"r²SCAN, whole hole": 538.28, "r²SCAN, half a hole": 538.37, "LAK, whole hole": 538.23}}, "change_from_the_perfect_film_eV": {"edge": {"r²SCAN, whole hole": -0.69, "r²SCAN, half a hole": -0.8, "LAK, whole hole": -0.71}, "mean energy": {"r²SCAN, whole hole": -0.16, "r²SCAN, half a hole": -0.36, "LAK, whole hole": -0.18}}, "run_times": ["r²SCAN ground state, with core levels and field gradients, in VASP, 2 runs (167 to 168 atoms): 419 to 765 s each on 16 vCPUs (AMD EPYC, Intel Xeon).", "r²SCAN single point with a core hole, and its absorption at that density, in VASP, 2 runs (167 to 168 atoms): 2,045 to 2,279 s each on 16 vCPUs (AMD EPYC).", "r²SCAN single point with half a core hole, and its absorption at that density, in VASP, 2 runs (167 to 168 atoms): 2,159 to 2,803 s each on 16 vCPUs (AMD EPYC).", "LAK single point with a core hole, and its absorption at that density, in VASP, 2 runs (167 to 168 atoms): 2,125 to 2,614 s each on 16 vCPUs (Intel Xeon).", "LAK ground state, with core levels and field gradients, in VASP, 2 runs (167 to 168 atoms): 710 to 1,133 s each on 16 vCPUs (AMD EPYC, Intel Xeon)."]}